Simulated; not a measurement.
{"formula": "Ti4ZnAlO2", "space_group": "P-6m2", "property": "optical response and colour of a metal", "method": {"name": "r²SCAN", "program": "dft", "known_error": "In our tests on 21 metals, its reflectance near 633 nm missed the measured one by 4 percentage points in the median, but by 19 to 28 in copper, TiN and AuAl₂, and in an earlier test by 38 in VN."}, "notes": ["The spectrum is that of independent particles, without local fields or spin–orbit coupling. The free electrons' damping isn't calculated, but taken as 0.1 eV. The transitions between bands are smeared by 0.1 eV, and their lifetimes, which would smooth peaks and dips, are left out.", "A reflectance is a flat surface's at normal incidence, and the colour is that of its mirror reflection in daylight. They and ε are means over polarisations. The film is free-standing and has that mean ε, and the sunlight is AM1.5G. The sphere is far smaller than the wavelength, and a value for a range is a mean over photon energy.", "These are the figures of the magnetic order that is given, and can change much with that order. The plasma energy and colour can be far off if the moments are false.", "The lowest plasmon is taken as the first energy at which ε₁ rises through zero with an ε₂ under 2, or under 5 if that zero is sharp. The strongest peak of energy loss can lie far higher. Over 8 eV ε₁ often grazes zero, so the plasmon can be many eV wide, and another zero could have counted. Its energy hasn't been tested against measurement.", "The remaining notes are on the crystal's structure and ground state.", "r²SCAN can give a metal moments that are too large, or that the real one lacks, and can choose the wrong order."], "caution": "The crystal's structure or ground state is in some doubt; see the notes after the results.", "structure": {"cell": {"a": 2.911, "c": 13.988}, "sites": [["Ti", "2g", 0, 0, 0.3424], ["Ti", "2h", "1/3", "2/3", 0.1561], ["Zn", "1a", 0, 0, 0], ["Al", "1d", "1/3", "2/3", 0.5], ["O", "2i", "2/3", "1/3", 0.2482]], "relaxed_in": "r²SCAN", "starting_structure": "a calculated one from the Open Quantum Materials Database"}, "values": {"unscreened_plasma_energy_of_free_electrons_eV": 2.07, "least_unscreened_plasma_energy_over_polarisations_eV": 1.56, "polarisation_of_plasmon_and_onset": "across c", "lowest_plasmon_eV": 15.07, "interband_onset_eV": null, "reflectance_percent": {"450 nm": 50, "550 nm": 54, "633 nm": 57, "650 nm": 58}, "permittivity_at_633_nm": {"ε1": -0.62, "ε2": 23}, "interband_ε2": {"0.5 eV": 52, "0.75 eV": 39, "1 eV": 46, "1.25 eV": 32, "1.5 eV": 27, "2 eV": 22, "3 eV": 10, "5 eV": 9.1}, "plasmonic_quality_−ε1/ε2_at_633_nm": 0.03, "colour_CIELAB": {"L*": 79, "a*": 1, "b*": 4, "C*": 5}, "sunlight_absorbed_by_an_opaque_piece_percent": 43, "daylight_through_a_10_nm_film_percent": 24, "width_of_hyperbolic_range_eV": 0.0, "absorption_of_a_small_sphere_in_water_um2_per_um3": {"400 to 700 nm": 18, "700 to 1350 nm": 4.6}, "mean_interband_ε2_from_800_to_2500_nm": 38}, "ground_state": {"method": "r²SCAN", "program": "dft", "energy_above_hull_meV_per_atom": 116, "magnetic_order": "ferromagnetic", "kind_of_order_is_decided_in_this_method": false}, "notes_on_the_results": {"notes": ["The free electrons' plasma energy is 2.07 eV (2.3 across c and 1.6 along c). The plasmon is given for light polarised across c, where the crystal conducts best. That polarisation's ε₁ first rises through zero at 0.28 eV, but with an ε₂ of 68 that is too damped to count as a plasmon. The lowest zero that is sharp, or has little loss, is the plasmon at 15.07 eV.", "Up to 8 eV, the mean ε₂ of the transitions between bands has a local peak of 11 at 5.3 eV. For light polarised across c, the ε₂ of the transitions between bands is already over 1 at 0.3 eV, the lowest energy that is looked at, so no onset is given. A clear window, in which it stays under 1 just above the plasmon, is looked for only where the plasmon lies under 5 eV.", "At 633 nm, by axis, ε is 1.5 + 27i across c and −4.9 + 13i along c.", "Between 0.5 and 5 eV, a small sphere of it in water absorbs with its most prominent peak at 3.48 eV, where its cross-section for each volume is 39 μm² per μm³ and ε is −0.60 + 8.4i for the polarisation that absorbs most. By 5 eV that cross-section has risen further, to 47. The sphere's plasmon needs ε₁ near −3.5 and a small ε₂.", "From 7.03 eV to 8 eV, the highest that is looked at, ε₁ is negative for one polarisation and positive for another, and that is the widest of several such stretches. But to count as hyperbolic it has to be larger in size than ε₂ in both, and no such range is 0.05 eV wide. Within that stretch it comes nearest at 7.99 eV, where ε is −1.1 + 3.8i across c and 0.79 + 3.6i along c.", "The remaining notes are on the crystal's structure and ground state.", "The magnetic order is undecided, since the lowest states are too close to rank with confidence."]}, "run_times": {"this_property": ["r²SCAN single point with independent-particle optics (8 atoms, 1,156 k-points, 92 bands, k·p interpolation between the k-points, spin-polarised): 6.0 min on 4 vCPUs (Intel Xeon)."]}}